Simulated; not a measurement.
{"formula": "GeTe", "space_group": "Pnma", "property": "refractive index and optical absorption", "method": {"name": "r²SCAN+rVV10 by independent particles, moved to HSE06's gap, without excitons, local fields, phonons or spin–orbit coupling", "program": "dft", "known_error": "In our tests on 54 crystals with direct gaps over 1.2 eV, it missed the refractive index measured below the gap by 3% on average, while Abbe numbers were about a quarter too high, and absorption near the edge was often only half the measured."}, "notes": ["If p, d or f levels of Te form a band edge, spin–orbit coupling mixes them, which can shrink the spread between polarisations.", "Coordinates of k are in the reciprocal axes of the conventional cell.", "The remaining notes are on the crystal's structure and ground state.", "A crystal with this formula and space group has been made, but this one began from another, predicted structure, and needn't have the same arrangement of atoms."], "caution": "Some of these results are doubtful; see the notes after them.", "structure": {"cell": {"a": 11.984, "b": 4.183, "c": 4.262}, "sites": [["Ge", "4c", 0.1356, 0.25, 0.2059], ["Te", "4c", 0.3737, 0.25, 0.2537]], "relaxed_in": "r²SCAN+rVV10", "starting_structure": "a calculated one from the Alexandria database"}, "values": {"refractive_index_at_long_wavelengths": 6.87, "electronic_permittivity": 47.2, "refractive_index_at_589_nm": 4.43, "refractive_index_at_589_nm_by_polarisation": {"along a": 4.13, "along b": 4.33, "along c": 4.82}, "birefringence_at_long_wavelengths": 0.506, "birefringence_at_589_nm": 0.684, "abbe_number": null, "onset_of_direct_absorption_at_1_per_μm_eV": 0.67, "onset_above_band_gap_eV": 0.09, "onset_of_direct_absorption_at_10_per_μm_eV": 0.98, "direct_absorption_at_589_nm_per_μm": 160, "efficiency_of_an_ideal_solar_cell_0.5_μm_thick_by_direct_absorption_percent": 17.4}, "measured": ["Measured on GeTe (R3m): electronic permittivity 35 (2e+20 carriers per cm³, p-type).", "Measured on GeTe (R3m): electronic permittivity 36 (295 K).", "Measured on GeTe (R3m): electronic permittivity 35 (2e+20 carriers per cm³).", "Measured on GeTe (R3m): refractive index 6.", "Measured on GeTe (distorted rock-salt, R3m): refractive index 6 (electronic part, low-frequency (long-wavelength) limit).", "Measured on GeTe (R3m): refractive index 6 (polycrystal, 298 K, zero-frequency limit, electronic part only)."], "ground_state": {"method": "r²SCAN+rVV10", "program": "dft", "energy_above_hull_meV_per_atom": 42, "magnetic_order": "none"}, "notes_on_the_results": {"notes": ["Every transition is moved up by 0.28 eV, which makes the least direct gap 0.60 eV, as in HSE06. The band gap in HSE06 is 0.58 eV, and without phonons nothing is absorbed between the two.", "The transition across r²SCAN+rVV10's least direct gap, at a point near k = (0, 0, 0.48), is allowed: its Kane energy 2|p|²/m is 1.87 eV, as a mean over polarisations (0.00 along a, 0.00 along b and 5.6 along c). Another strong transition lies only 0.12 eV higher, and isn't counted.", "Some polarisation reaches 1 per μm at 0.63 eV, and at 0.72 eV all of them do, a spread of 0.09 eV. By axis, it is first reached at 0.64 eV along a, 0.72 eV along b and 0.63 eV along c.", "Up to 8 eV, the mean ε₂, smoothed by 0.1 eV, has peaks of 94 at 1.9 eV and 5.7 at 7.1 eV.", "Light of 589 nm lies above the direct gap, so the index there is the real part of a complex one, which we haven't tested and which can change fast with the wavelength. The mean index doesn't rise from 656 nm to 486, where it is 7.57 and 3.20, so it has no Abbe number.", "Sunlight (AM1.5G) offers 63.3 mA/cm² above the band gap of 0.58 eV, of which a film 500 nm thick on a mirror, with no reflection at its front, absorbs 60.7. With only the radiative loss of a perfect absorber with that gap, a film's efficiency would be 17.4%.", "Spin–orbit coupling, which is left out, narrows the least direct gap by 0.09 eV, and may move the onsets by as much.", "The onsets share the error of HSE06's gap. In our tests on 27 semiconductors to which it gave under 1 eV, HSE06 missed the measured gap by 0.2 eV on average.", "The remaining notes are on the crystal's structure and ground state.", "The crystal lies 42 meV per atom above another structure of this formula, one from Alexandria in space group R-3m, whose strongest bonds, judged by their lengths, form layers.", "In r²SCAN+rVV10, a gap as narrow as this crystal's is often half the real one, or less."]}, "run_times": {"this_property": ["HSE06 single point with band energies, 5 runs (8 atoms, 96 k-points): from 29 s (bands at 7 k-points) to 35 s (bands at 8 k-points) on 16 vCPUs (AMD EPYC), summing to 2.7 min.", "r²SCAN+rVV10 single point with independent-particle optics (8 atoms, 144 k-points, 99 bands, k·p interpolation between the k-points): 71 s on 4 vCPUs (AMD EPYC).", "r²SCAN+rVV10 single point with independent-particle optics (8 atoms, 144 k-points, 1 k-point for the optics, 11 empty bands): 27 s on 4 vCPUs (AMD EPYC).", "Together these used 50 vCPU-minutes."]}}